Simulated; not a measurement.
{"formula": "Ti4MoIn3", "space_group": "P4/mmm", "property": "relaxed structure and formation energy", "method": {"name": "r²SCAN", "program": "dft", "known_error": "On alloys and other crystals with few anions or none in our tests, it missed measured formation enthalpies by 0.05 eV per atom and volumes by 1.5% on average. Its competing phases and elements may have used any of our builds. Put on one zero, their energies agreed within 0.13 meV per atom in nine of ten, but about one magnetic run in fifty ended in another state."}, "notes": ["A learned potential took the relaxation's first steps, and DFT finished it. No distortion of lower symmetry was looked for, except any that an order of spins or orbitals brings, so the crystal may be unstable against one.", "The hull is built from a list of measured and predicted phases of these elements, in the same method. Most of those were relaxed by a learned potential and then loosely by DFT, which in a few left the potential's cell as it was.", "In our tests the cohesive energies of 22 transition metals missed by 0.4 eV per atom on average, and a compound carries its elements' errors in proportion.", "The states at the Fermi level are averaged over about 0.1 eV.", "A label such as Ti1 counts that element's sites, in the structure's order.", "The formation energy is relative to ω-Ti (lower in r²SCAN than its usual form), bcc Mo and tetragonal In.", "Our list of phases has no other structure of this formula, so none was compared."], "caution": "Some of these results are doubtful; see the notes after them.", "values": {"formation_energy_eV_per_atom": -0.238, "energy_above_hull_meV_per_atom": 40, "cohesive_energy_eV_per_atom": 4.18, "band_gap_eV": 0.0, "states_at_fermi_level_per_eV_per_atom": 0.56, "unenhanced_sommerfeld_coefficient_mJ_per_K2_per_mol_of_atoms": 1.33, "density_g_per_cm3": 7.16, "volume_Å3_per_atom": 18.31, "magnetic_order": "antiferromagnetic", "kind_of_order_is_decided_in_this_method": true, "net_moment_μB_per_formula_unit": 0.0, "dimensions_of_bonding": 3, "is_polar": false, "nearest_neighbours_Å": {"Ti–Mo": 2.67, "Ti–In": 2.95}, "neighbours": {"Ti1": "4 Mo at 2.67 Å, 5 Ti (1 at 2.81 and 4 at 3.21 Å) and 4 In at 2.95 Å", "Ti2": "8 In (4 at 2.95 and 4 at 2.97 Å) and 4 Ti at 3.21 Å [cuboctahedron]", "Mo": "8 Ti at 2.67 Å, 4 Mo at 3.21 Å and 2 In at 3.29 Å", "In1": "8 Ti at 2.97 Å and 4 In at 3.21 Å [cuboctahedron]", "In2": "8 Ti at 2.95 Å, 4 In at 3.21 Å and 1 Mo at 3.29 Å"}, "lowest_mixture_of_other_formulas": [{"formula": "TiIn", "space_group": "P4/mmm", "share_of_atoms": 0.5, "formation_energy_eV_per_atom": -0.263, "structure_is_from": "the Materials Project"}, {"formula": "Ti2MoIn", "space_group": "P4/mmm", "share_of_atoms": 0.5, "formation_energy_eV_per_atom": -0.294, "structure_is_from": "OQMD"}], "energy_above_that_mixture_meV_per_atom": 40}, "structure": {"cell": {"a": 3.214, "c": 14.18}, "sites": [["Ti", "2g", 0, 0, 0.0991], ["Ti", "2g", 0, 0, 0.3651], ["Mo", "1c", 0.5, 0.5, 0], ["In", "1d", 0.5, 0.5, 0.5], ["In", "2h", 0.5, 0.5, 0.2321]], "relaxed_in": "r²SCAN", "before_relaxation": {"source": "a calculated one from the Alexandria database", "space_group": "P4/mmm", "cell": {"a": 3.217, "c": 14.327}, "sites": [["Ti", "2g", 0, 0, 0.0987], ["Ti", "2g", 0, 0, 0.3651], ["Mo", "1c", 0.5, 0.5, 0], ["In", "1d", 0.5, 0.5, 0.5], ["In", "2h", 0.5, 0.5, 0.2325]]}}, "notes_on_the_results": {"notes": ["Only some starts reach its moments, and DFT often gives such a metal moments that the real one lacks, so this one's may not be real."]}, "run_times": {"relaxation_and_ground_state": ["The learned potential PET-MAD, first guess at the structure, which DFT may not use (8 atoms): 14 s on 4 vCPUs (AMD EPYC).", "r²SCAN single point, 14 runs: from 8 s (8 atoms, 256 k-points, light settings) to 55 s (16 atoms, 128 k-points, spin-polarised, light settings) on 4 vCPUs (AMD EPYC), summing to 6.2 min.", "r²SCAN single point, 6 runs (16 atoms, spin-polarised): from 23 s to 40 s (both of those: 128 k-points, light settings) on 16 vCPUs (AMD EPYC), summing to 2.8 min.", "r²SCAN relaxation (8 atoms, 256 k-points, spin-polarised, 6 steps): 12 s on 16 vCPUs (AMD EPYC).", "r²SCAN single point with band energies (16 atoms, 324 k-points, bands at 102 k-points, spin-polarised): 37 s on 16 vCPUs (AMD EPYC).", "Together these used 84 vCPU-minutes."]}}